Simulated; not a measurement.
{"material": "amorphous SiO₂/largely crystalline HfO₂ with an oxide layer of Sr, at 10.9×10¹⁴ cations/cm²", "family": "thinner and thicker dipole layers between amorphous silica and largely crystalline hafnia", "design": {"dopant": "Sr", "codopant": null, "share": 50, "cations": 12}, "added_cations_1e14_per_cm2": {"Sr": 10.88}, "method": "Learned potentials made this structure. NEP89 quenched the two films, and PET-MAD relaxed them, and then, with every mass set to 25 u, melted the middle of the stack at 5000 K, held it at 3200 K for 4.5 ps, cooled it to 1400 K in 9 ps and then to 100 K, and relaxed it. r²SCAN at 500 eV (PAW, Γ point, dipole correction) then relaxed it for up to 12 steps, towards 0.12 eV/Å. Atoms tagged 0 stayed where the potentials put them, and those tagged 2 moved as one body. The undoped stacks' and crystalline oxides' values were calculated beforehand in the DFT code, with the same PAW files. A threshold shift is the vacuum step of a blank, which is the same stack with a layer of HfO₂, less this stack's. The blank's layer has as many cations as this one. What HSE06 adds to the blank is taken from a blank with eight. No cell was tested for whether bonds still join the silica to the hafnia.", "check_against_measurements": "At this dose the method failed its check. With La, Al and Y, mean shifts from the blank were 0.37 V off, where predicting no shift gives 0.29, though the three came out in the measured order. From the stack with no layer, which wasn't the check's zero, they were 0.20 V off. The measured values were interpolated or scaled from other doses, and the other elements and quantities are unchecked at this one. Measured with Sr alone, in other stacks: the most negative of five caps of unknown dose (Kirsch et al., Applied Physics Letters, 2008), whose shifts were 0.25 to 0.6 V in size (Sivasubramani et al., VLSI Symposium 2007).", "limits": "There is no silicon channel, gate metal or fixed charge, and the layer was put at the interface by hand. The potentials have no explicit long-range electrostatics. PET-MAD's energies favour large dipoles more than r²SCAN's do, so it probably exaggerates differences between layers. The slab's free faces can set its gap. The melt's height is fixed by an assumed volume for each oxide, which the added thickness mostly repeats.", "note": "This is one small glass. Its step scatters from glass to glass by 0.6 to 1.2 V, depending on the layer, so only the mean of many is a prediction. A state's shares are as the DFT code divides it among the atoms, and another division would give other shares.", "zero_of_the_shifts": "The blank only adds HfO₂ to HfO₂, which should shift nothing, yet its vacuum step lies 0.41 ± 0.05 V from that of the stack with no layer, for an unknown cause. So the zero of these shifts is unsure by about that much, and those from the blank were mostly more negative than the measured ones.", "threshold_shift_of_all_cells_V": {"mean": -1.608, "standard_error": 0.092, "cells": 128, "mean_from_the_stack_with_no_layer": -1.198}, "r2SCAN": {"vacuum_step_hafnia_less_silica_eV": 0.622, "slab_gap_eV": 3.528, "highest_filled_state_shares": {"O": 0.95, "Si": 0.01, "Hf": 0.03, "Sr": 0.01}, "lowest_empty_state_shares": {"O": 0.7, "Si": 0.22, "Hf": 0.0, "Sr": 0.07}, "threshold_shift_V": -2.092, "largest_force_left_eV_per_angstrom": 0.118, "dopants": {"Sr": {"effective_coordination_number": 5.15, "oxygen_bond_angstrom": 2.526, "share_of_its_oxygens_on_Si": 0.36, "share_of_its_oxygens_on_Hf": 0.72}}, "Si_O_Si_bridges": 41, "oxygens_on_one_Si": 14, "O_O_bonds": 0}, "structure_from_the_learned_potentials": {"cell_angstrom": [10.5, 10.5, 30.0], "elements": "O O O O O Si Si O Si Si Si O Si Si O O O Si O Si Si O O Si Si Si O O O O O Si O O O O O O O O Si O O O Si O O O O O O O O Si O O O Si Si O Si Si Si O Si O Si O O O O O Hf O O O Hf O Hf O O O O O O O Hf O O O Hf Hf O O O O Hf O O O O O O Hf Hf O Hf O Hf O O Hf O O Hf Hf O O Hf O Hf O Hf O Hf O Hf O O Hf O Hf O O Hf O O O O O O O Hf Hf Sr O O Sr O O Sr O Sr Sr O Sr Sr O Sr O O Sr Sr O Sr Sr O O", "tags": "101011000000111100101101001100010011001110100001010111001011010010110110211222221212112212212221212111111112222111222112211211122212121221211211111111111111111111111111", "positions_angstrom": [[0.159, 8.27, 11.471], [6.463, 9.793, 5.122], [9.082, 5.912, 12.927], [7.145, 3.904, 5.503], [4.453, 3.636, 10.764], [9.369, 0.72, 8.862], [5.062, 9.721, 5.96], [4.737, 3.018, 6.046], [2.286, 0.317, 6.039], [1.471, 7.931, 7.308], [6.609, 5.971, 8.395], [3.157, 4.156, 7.776], [7.639, 8.921, 16.197], [7.973, 4.872, 13.501], [1.203, 8.156, 8.942], [2.435, 5.238, 10.159], [5.326, 6.929, 8.02], [5.747, 4.28, 6.237], [9.088, 8.343, 15.708], [3.699, 2.698, 7.236], [0.818, 9.088, 10.268], [2.73, 4.579, 12.746], [3.79, 0.089, 5.403], [3.488, 4.856, 11.394], [8.681, 3.822, 6.071], [6.807, 9.943, 8.389], [10.078, 10.072, 9.739], [4.52, 9.014, 11.167], [4.597, 8.189, 5.85], [6.177, 4.528, 7.788], [0.676, 4.201, 8.414], [3.927, 2.294, 9.984], [8.748, 3.639, 7.69], [8.982, 10.395, 5.183], [6.872, 7.802, 17.099], [6.778, 5.893, 10.02], [1.889, 9.407, 6.751], [8.011, 6.479, 7.674], [9.848, 2.108, 9.527], [7.731, 0.7, 8.895], [2.132, 4.124, 9.039], [4.516, 2.015, 8.454], [4.498, 6.149, 11.441], [9.978, 0.842, 7.399], [9.97, 1.032, 5.783], [5.452, 10.163, 7.499], [8.366, 7.775, 5.36], [2.326, 2.649, 9.76], [2.732, 6.909, 7.056], [5.915, 1.114, 18.194], [0.962, 0.732, 5.175], [3.541, 10.292, 13.218], [4.138, 1.055, 10.961], [7.412, 1.174, 17.499], [9.45, 2.54, 5.424], [2.49, 1.681, 6.913], [6.53, 5.332, 12.797], [7.912, 9.303, 5.701], [6.134, 9.119, 11.201], [6.617, 8.979, 9.643], [9.066, 6.73, 6.414], [6.092, 6.194, 11.521], [4.341, 6.862, 6.711], [4.889, 5.607, 5.806], [3.486, 10.194, 11.632], [9.337, 5.275, 5.733], [9.738, 3.652, 8.965], [6.827, 10.257, 12.034], [0.046, 7.358, 6.745], [7.973, 3.278, 13.093], [9.356, 4.41, 10.285], [7.828, 9.237, 7.334], [9.702, 9.396, 23.338], [10.445, 0.502, 19.249], [2.015, 7.439, 15.483], [0.314, 0.647, 23.059], [7.033, 7.646, 24.429], [5.882, 2.396, 24.868], [4.442, 2.394, 23.349], [3.074, 9.388, 24.811], [7.123, 9.908, 20.23], [0.629, 5.897, 24.874], [1.656, 2.909, 20.024], [5.882, 5.9, 24.868], [0.085, 3.43, 13.993], [0.88, 7.116, 18.07], [7.034, 4.147, 24.434], [3.072, 5.891, 24.822], [9.505, 9.402, 21.248], [0.315, 4.145, 23.062], [9.699, 2.397, 23.341], [0.472, 7.233, 20.007], [3.036, 0.645, 22.863], [5.562, 4.144, 23.053], [3.073, 2.387, 24.827], [3.742, 0.581, 19.361], [9.7, 5.897, 23.337], [4.436, 2.49, 21.192], [0.63, 2.394, 24.878], [1.969, 1.506, 17.421], [8.03, 4.723, 15.138], [7.013, 1.918, 20.736], [1.772, 4.736, 16.267], [5.652, 6.648, 18.141], [0.137, 4.158, 20.648], [6.69, 9.368, 14.946], [7.855, 8.12, 20.711], [5.563, 7.643, 23.043], [4.445, 5.893, 23.348], [3.039, 7.632, 22.863], [8.321, 2.4, 24.806], [3.796, 7.657, 20.658], [3.398, 9.602, 16.65], [4.302, 5.761, 21.266], [1.782, 7.642, 24.448], [1.78, 4.142, 24.454], [8.29, 4.146, 22.849], [1.922, 8.459, 20.476], [2.539, 6.33, 17.01], [8.289, 0.651, 22.849], [7.03, 0.647, 24.432], [4.32, 4.334, 18.823], [0.212, 2.186, 18.24], [8.321, 9.397, 24.799], [3.324, 4.077, 20.432], [9.992, 4.083, 18.82], [8.697, 0.785, 20.481], [3.037, 4.134, 22.87], [0.631, 9.394, 24.875], [4.446, 9.393, 23.34], [7.306, 2.021, 16.101], [1.782, 0.642, 24.45], [9.044, 7.583, 19.284], [0.318, 7.647, 23.054], [5.429, 0.719, 20.39], [5.882, 9.396, 24.862], [8.322, 5.9, 24.801], [1.673, 5.549, 20.382], [8.292, 7.644, 22.847], [6.113, 7.282, 20.085], [4.555, 9.439, 21.247], [5.56, 0.646, 23.047], [9.01, 2.545, 14.875], [3.84, 0.812, 17.367], [9.194, 6.657, 10.593], [6.904, 5.155, 18.233], [9.134, 0.926, 13.787], [1.827, 0.404, 20.773], [4.346, 1.953, 15.768], [2.071, 9.973, 10.82], [5.614, 3.86, 16.584], [8.46, 1.808, 18.56], [0.925, 5.713, 13.958], [5.929, 1.054, 13.928], [9.694, 5.921, 21.201], [8.986, 6.001, 17.248], [8.72, 9.125, 13.309], [9.746, 2.407, 21.244], [2.033, 2.657, 15.176], [4.54, 6.192, 16.449], [3.714, 7.199, 18.742], [9.905, 2.47, 11.922], [4.246, 8.376, 14.851], [6.698, 7.686, 11.828], [0.82, 9.308, 16.814], [6.719, 4.232, 20.581], [7.973, 10.188, 17.171], [10.212, 2.039, 16.367]]}, "structure_after_r2SCAN": {"cell_angstrom": [10.5, 10.5, 30.0], "elements": "O O O O O Si Si O Si Si Si O Si Si O O O Si O Si Si O O Si Si Si O O O O O Si O O O O O O O O Si O O O Si O O O O O O O O Si O O O Si Si O Si Si Si O Si O Si O O O O O Hf O O O Hf O Hf O O O O O O O Hf O O O Hf Hf O O O O Hf O O O O O O Hf Hf O Hf O Hf O O Hf O O Hf Hf O O Hf O Hf O Hf O Hf O Hf O O Hf O Hf O O Hf O O O O O O O Hf Hf Sr O O Sr O O Sr O Sr Sr O Sr Sr O Sr O O Sr Sr O Sr Sr O O", "tags": "101011000000111100101101001100010011001110100001010111001011010010110110211222221212112212212221212111111112222111222112211211122212121221211211111111111111111111111111", "positions_angstrom": [[0.308, 8.318, 11.455], [6.463, 9.793, 5.122], [9.261, 6.026, 12.757], [7.145, 3.904, 5.503], [4.527, 3.695, 10.676], [9.379, 0.744, 8.881], [5.062, 9.721, 5.96], [4.737, 3.018, 6.046], [2.286, 0.317, 6.039], [1.471, 7.931, 7.308], [6.609, 5.971, 8.395], [3.157, 4.156, 7.776], [7.923, 9.174, 16.0], [8.23, 4.95, 13.397], [1.206, 8.141, 8.92], [2.492, 5.29, 10.12], [5.326, 6.929, 8.02], [5.747, 4.28, 6.237], [9.358, 8.583, 15.462], [3.699, 2.698, 7.236], [0.901, 9.132, 10.223], [2.836, 4.596, 12.673], [3.79, 0.089, 5.403], [3.588, 4.915, 11.331], [8.681, 3.822, 6.071], [6.807, 9.943, 8.389], [10.12, 10.076, 9.706], [4.592, 9.109, 11.422], [4.597, 8.189, 5.85], [6.177, 4.528, 7.788], [0.676, 4.201, 8.414], [3.966, 2.331, 9.98], [8.748, 3.639, 7.69], [8.982, 10.395, 5.183], [7.14, 8.04, 16.838], [6.838, 5.928, 9.998], [1.889, 9.407, 6.751], [8.011, 6.479, 7.674], [9.829, 2.142, 9.541], [7.743, 0.691, 8.882], [2.137, 4.154, 9.037], [4.516, 2.015, 8.454], [4.606, 6.187, 11.417], [9.978, 0.842, 7.399], [9.97, 1.032, 5.783], [5.452, 10.163, 7.499], [8.366, 7.775, 5.36], [2.348, 2.697, 9.8], [2.732, 6.909, 7.056], [6.32, 1.508, 17.918], [0.962, 0.732, 5.175], [3.23, 10.513, 13.171], [4.217, 1.102, 10.945], [7.825, 1.434, 17.273], [9.45, 2.54, 5.424], [2.49, 1.681, 6.913], [6.72, 5.326, 12.728], [7.912, 9.303, 5.701], [6.201, 9.179, 11.237], [6.524, 8.998, 9.633], [9.066, 6.73, 6.414], [6.202, 6.23, 11.522], [4.341, 6.862, 6.711], [4.889, 5.607, 5.806], [3.47, 10.296, 11.639], [9.337, 5.275, 5.733], [9.726, 3.678, 8.964], [7.007, 10.341, 11.917], [0.046, 7.358, 6.745], [8.299, 3.356, 13.014], [9.393, 4.51, 10.242], [7.828, 9.237, 7.334], [10.144, 9.844, 23.041], [10.98, 0.958, 18.951], [2.313, 7.794, 15.271], [0.757, 1.094, 22.761], [7.476, 8.094, 24.132], [6.324, 2.844, 24.571], [4.885, 2.842, 23.052], [3.516, 9.836, 24.514], [7.548, 10.35, 19.951], [1.072, 6.344, 24.577], [2.103, 3.369, 19.807], [6.325, 6.347, 24.571], [0.397, 3.746, 13.911], [1.219, 7.54, 17.846], [7.476, 4.595, 24.137], [3.515, 6.339, 24.525], [9.951, 9.811, 20.929], [0.758, 4.592, 22.764], [10.142, 2.844, 23.044], [0.844, 7.71, 19.779], [3.479, 1.092, 22.566], [6.005, 4.592, 22.755], [3.516, 2.834, 24.53], [4.162, 1.027, 19.086], [10.143, 6.344, 23.04], [4.9, 2.971, 20.879], [1.073, 2.841, 24.581], [2.6, 2.407, 17.219], [8.31, 4.92, 15.02], [7.464, 2.336, 20.435], [1.946, 5.142, 16.037], [5.918, 6.867, 17.934], [0.566, 4.589, 20.35], [7.009, 9.725, 14.766], [8.212, 8.548, 20.425], [6.006, 8.09, 22.746], [4.887, 6.34, 23.051], [3.482, 8.08, 22.565], [8.763, 2.848, 24.509], [4.187, 8.12, 20.37], [3.509, 10.194, 16.391], [4.727, 6.224, 20.979], [2.224, 8.089, 24.15], [2.223, 4.589, 24.157], [8.732, 4.594, 22.552], [2.323, 8.919, 20.206], [2.831, 6.683, 16.793], [8.732, 1.098, 22.552], [7.473, 1.095, 24.134], [4.708, 4.924, 18.533], [0.738, 2.608, 17.937], [8.764, 9.845, 24.502], [3.751, 4.556, 20.171], [10.429, 4.443, 18.511], [9.148, 1.206, 20.191], [3.48, 4.582, 22.573], [1.074, 9.842, 24.578], [4.889, 9.84, 23.043], [7.755, 2.218, 15.837], [2.225, 1.09, 24.152], [9.396, 7.996, 19.017], [0.76, 8.095, 22.756], [5.857, 1.159, 20.114], [6.325, 9.844, 24.564], [8.764, 6.348, 24.504], [2.073, 6.017, 20.119], [8.734, 8.092, 22.549], [6.491, 7.715, 19.769], [4.985, 9.885, 20.95], [6.003, 1.094, 22.75], [9.511, 2.627, 14.746], [4.234, 1.302, 17.11], [9.261, 6.773, 10.518], [7.305, 5.462, 18.029], [9.654, 1.119, 13.522], [2.279, 0.843, 20.516], [4.853, 2.31, 15.419], [2.192, 10.021, 10.62], [6.156, 4.195, 16.285], [8.896, 2.116, 18.259], [1.093, 6.085, 13.871], [6.471, 1.461, 13.732], [10.093, 6.336, 20.908], [9.338, 6.354, 17.078], [9.017, 9.359, 13.147], [10.17, 2.841, 20.947], [2.542, 3.096, 14.863], [4.817, 6.522, 16.18], [4.05, 7.646, 18.456], [10.458, 2.767, 11.844], [4.459, 8.828, 14.739], [6.778, 7.734, 11.811], [1.02, 9.721, 16.525], [7.224, 4.641, 20.381], [8.314, 10.41, 17.004], [10.767, 1.936, 16.118]]}, "run_times": ["melt and quench of 2 cells with the learned potential PET-MAD, 64 runs (168 atoms): 3,206 to 5,577 s each on 4 vCPUs (AMD EPYC, Intel Xeon).", "r²SCAN relaxation, 128 runs (168 atoms): 98 to 1,326 s each on 16 vCPUs (AMD EPYC, Intel Xeon).", "HSE06 single point, 4 runs (168 atoms): 426 to 1,154 s each on 16 vCPUs (AMD EPYC, Intel Xeon)."]}